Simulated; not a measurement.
{"formula": "InIrS", "space_group": "Pmn2_1", "property": "relaxed structure and formation energy", "method": {"name": "r²SCAN", "program": "our DFT code", "known_error": "On compounds other than oxides and halides in our tests, it missed measured formation enthalpies by 0.06 eV per atom and volumes by 1.6% on average. Its competing phases and elements may have used any of our builds. Put on one zero, their energies agreed within 0.13 meV per atom in nine of ten, but about one magnetic run in fifty ended in another state."}, "notes": ["A learned potential took the relaxation's first steps, and DFT finished it. No distortion of lower symmetry was looked for, except any that an order of spins or orbitals brings, so the crystal may be unstable against one.", "The values with spin–orbit coupling rest on a further run, with no atom moved. All the others leave it out. In our tests on six compounds, our DFT code and VASP differed by 0.01 eV per atom on average in the coupling's effect on the formation energy.", "The hull is built from a list of measured and predicted phases of these elements, in the same method. Most of those were relaxed by a learned potential and then loosely by DFT, which in a few left the potential's cell as it was.", "In our tests the cohesive energies of 22 transition metals missed by 0.4 eV per atom on average, and a compound carries its elements' errors in proportion.", "A label such as In1 counts that element's sites, in the structure's order.", "Our list of phases has no other structure of this formula, so none was compared."], "caution": "Some of these results are doubtful; see the notes after them.", "structure": {"cell": {"a": 8.983, "b": 6.479, "c": 5.708}, "sites": [["In", "2a", 0, 0.0972, 0], ["In", "4b", 0.164, 0.5953, 0.1835], ["Ir", "2a", 0, 0.7424, 0.8012], ["Ir", "4b", 0.1668, 0.2253, 0.3658], ["S", "2a", 0, 0.3541, 0.647], ["S", "4b", 0.1782, 0.8683, 0.5438]], "relaxed_in": "r²SCAN", "before_relaxation": {"source": "a calculated one from the Alexandria database", "space_group": "Pmn2_1", "cell": {"a": 9.052, "b": 6.503, "c": 5.757}, "sites": [["In", "2a", 0, 0.0958, 0], ["In", "4b", 0.1646, 0.5932, 0.1835], ["Ir", "2a", 0, 0.7394, 0.7986], ["Ir", "4b", 0.1667, 0.222, 0.3681], ["S", "2a", 0, 0.3547, 0.6472], ["S", "4b", 0.1783, 0.8697, 0.5452]]}}, "values": {"formation_energy_eV_per_atom": -0.431, "energy_above_hull_meV_per_atom": 42, "cohesive_energy_eV_per_atom": 4.59, "band_gap_eV": 0.39, "gap_is_direct": false, "least_direct_gap_eV": 0.68, "density_g_per_cm3": 10.17, "volume_Å3_per_atom": 18.46, "magnetic_order": "none", "formation_energy_with_spin_orbit_eV_per_atom": -0.418, "band_gap_with_spin_orbit_eV": 0.34, "least_direct_gap_with_spin_orbit_eV": 0.49, "dimensions_of_bonding": 3, "is_polar": true, "nearest_neighbours_Å": {"Ir–S": 2.32, "In–Ir": 2.56}, "neighbours": {"In1": "3 Ir (1 at 2.56 and 2 at 2.70 Å) and 3 S (1 at 2.61 and 2 at 2.91 Å) [2 more S at 3.40 Å]", "In2": "3 Ir (1 at 2.61, 1 at 2.64 and 1 at 2.80 Å), 2 S at 2.72 and 3.04 Å and 1 In at 2.95 Å [2 more S at 3.41 to 3.42 Å]", "Ir1": "3 S (2 at 2.32 and 1 at 2.67 Å), 3 In (1 at 2.56 and 2 at 2.80 Å) and 2 Ir at 3.02 Å", "Ir2": "3 S (1 at 2.35, 1 at 2.38 and 1 at 2.53 Å), 3 In (1 at 2.61, 1 at 2.64 and 1 at 2.70 Å) and 2 Ir at 3.00 and 3.02 Å", "S1": "3 Ir (2 at 2.35 and 1 at 2.67 Å) and 3 In (1 at 2.61 and 2 at 3.04 Å)", "S2": "3 Ir (1 at 2.32, 1 at 2.38 and 1 at 2.53 Å) and 2 In at 2.72 and 2.91 Å"}, "lowest_mixture_of_other_formulas": [{"formula": "In2S3", "space_group": "I4_1/amd", "share_of_atoms": 0.556, "formation_energy_eV_per_atom": -0.767, "structure_is_from": "the Materials Project"}, {"formula": "Ir", "share_of_atoms": 0.278}, {"formula": "IrIn2", "space_group": "Fm-3m", "share_of_atoms": 0.167, "formation_energy_eV_per_atom": -0.282, "structure_is_from": "Alexandria"}], "energy_above_that_mixture_meV_per_atom": 42}, "notes_on_the_results": {"notes": ["With a gap as narrow as this crystal's, r²SCAN can put the wrong valley lowest, as it does in Ge.", "Through its 3 S, In1 shares edges with 2 In, and corners with 9 Ir. Through its 2 S, In2 shares an edge with 1 In, and corners with 1 In (In–S–In 165°) and 6 Ir. Through its 3 S, each Ir shares corners with 7 In and 6 Ir (Ir–S–Ir 79 to 124°).", "The formation energy is relative to tetragonal In, fcc Ir and orthorhombic S₈.", "No moments survive from a start with parallel spins.", "The band gap is indirect, from the zone-boundary point k = (0, 0.5, 0) to Γ. The least direct gap lies at a point near k = (0.28, 0.49, 0). Here k is in the reciprocal axes of the conventional cell.", "In r²SCAN, a gap as narrow as this crystal's is often half the real one, or less."]}, "run_times": {"relaxation_and_ground_state": ["The learned potential PET-MAD, first guess at the structure, which DFT may not use (18 atoms): 11 s on 4 vCPUs (AMD EPYC).", "Our DFT code, r²SCAN single point, 3 runs (18 atoms): from 11 s (36 k-points) to 36 s (36 k-points, spin-polarised) on 4 vCPUs (AMD EPYC), summing to 79 s.", "Our DFT code, r²SCAN single point (18 atoms, 192 k-points): 14 s on 16 vCPUs (AMD EPYC).", "Our DFT code, r²SCAN relaxation (18 atoms, 72 k-points, 8 steps): 19 s on 16 vCPUs (Intel Xeon).", "Our DFT code, r²SCAN single point with band energies, 2 runs (18 atoms, 72 k-points): 12 s (bands at 31 k-points) and 16 s (bands at 102 k-points) on 16 vCPUs (AMD EPYC).", "Our DFT code, r²SCAN single point with band energies, 2 runs (18 atoms, 72 k-points): 19 s (bands at 6 k-points) and 21 s (bands at 14 k-points) on 4 vCPUs (AMD EPYC).", "Our DFT code, r²SCAN+SOC single point with band energies (18 atoms, 36 k-points, bands at 15 k-points): 27 s on 16 vCPUs (AMD EPYC).", "Together these used 32 vCPU-minutes."]}}